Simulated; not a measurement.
{"formula": "Ca4NpN4", "space_group": "C2/m", "property": "refractive index and optical absorption", "method": {"name": "r²SCAN by independent particles, moved to HSE06's gap, without excitons, local fields, phonons or spin–orbit coupling", "program": "dft", "known_error": "We have no test on magnets, and in our tests on 54 other crystals with direct gaps over 1.2 eV, it missed the refractive index measured below the gap by 3% on average."}, "notes": ["Spin–orbit coupling, which is left out, splits a partly filled f shell, and may change the gap and this spectrum markedly.", "The onsets share the error of HSE06's gap. We have no test on such magnets, and in our tests on four magnetic dioxides of actinides HSE06 missed the measured gap by 0.3 eV on average.", "The remaining notes are on the crystal's structure and ground state.", "A partly filled 5f shell has several states in r²SCAN, and a calculation can end in one that is up to 0.1 eV per atom above the lowest, with another gap and another ranking of the magnetic orders.", "The ground state's moments on neptunium are the spins alone, without the orbital moments that spin–orbit coupling brings. The real moments on neptunium, and their order, may be quite different, or they may vanish.", "r²SCAN puts the filled 5f levels of neptunium too high and the empty ones too low, so the real gap may be much wider than r²SCAN's.", "r²SCAN can choose the wrong magnetic order, or give one to a crystal that really has none."], "caution": "Some of these results are doubtful; see the notes after them.", "structure": {"cell": {"a": 11.698, "b": 3.53, "c": 8.628, "beta": 121.26}, "sites": [["Ca", "4i", 0.2021, 0, 0.8082], ["Ca", "4i", 0.3899, 0, 0.61], ["Np", "2a", 0, 0, 0], ["N", "4i", 0.1796, 0, 0.2666], ["N", "4i", 0.4158, 0, 0.0865]], "relaxed_in": "r²SCAN", "starting_structure": "a calculated one from the Alexandria database"}, "values": {"refractive_index_at_long_wavelengths": 2.97, "electronic_permittivity": 8.84, "refractive_index_at_589_nm": 2.17, "refractive_index_at_589_nm_by_polarisation": {"nearly perpendicular to the ac plane": 1.67, "at 43° from a": 2.15, "at 13° from c": 2.7}, "birefringence_at_long_wavelengths": 0.775, "birefringence_at_589_nm": 1.028, "abbe_number": null, "onset_of_direct_absorption_at_1_per_μm_eV": 1.19, "onset_above_band_gap_eV": 0.12, "onset_of_direct_absorption_at_10_per_μm_eV": 1.37, "direct_absorption_at_589_nm_per_μm": 18, "efficiency_of_an_ideal_solar_cell_0.5_μm_thick_by_direct_absorption_percent": 28.9}, "ground_state": {"method": "r²SCAN", "program": "dft", "energy_above_hull_meV_per_atom": 24, "magnetic_order": "antiferromagnetic"}, "notes_on_the_results": {"notes": ["Every transition is moved up by 0.62 eV, which makes the least direct gap 1.15 eV, as in HSE06. The band gap in HSE06 is 1.07 eV, and without phonons nothing is absorbed between the two.", "The transition across r²SCAN's least direct gap is forbidden or nearly so: its Kane energy 2|p|²/m is under 0.01 eV. No transition at that point up to 3.0 eV higher has a mean Kane energy of 1 eV.", "Some polarisation reaches 1 per μm at 1.16 eV, and at 1.53 eV all of them do, a spread of 0.37 eV. The first polarisation lies at 21° from b and the last nearly perpendicular to the ab plane, 73° apart.", "Up to 8 eV, the mean ε₂, smoothed by 0.1 eV, has peaks of 10 at 1.5 eV and 7.1 at 4.6 eV.", "Light of 589 nm lies above the direct gap, so the index there is the real part of a complex one, which we haven't tested and which can change fast with the wavelength. The mean index doesn't rise from 656 nm to 486, where it is 2.65 and 2.49, so it has no Abbe number.", "Sunlight (AM1.5G) offers 44.8 mA/cm² above the band gap of 1.07 eV, of which a film 500 nm thick on a mirror, with no reflection at its front, absorbs 40.4 by direct transitions. With only the radiative loss of a perfect absorber with that gap, a film's efficiency would be 28.9%. That is as uncertain as the absorption near the edge.", "The shift exceeds the gap that it corrects, so the strength of the absorption near the edge is uncertain. Where that absorption is strong, the index is uncertain too, even at long wavelengths. In a magnet one shift for all transitions is crude, and those within an ion's own shell, which colour many such crystals, are missing. Its magnetic order, with its orbitals, has less symmetry than the given structure, and so adds to any difference between polarisations. Domains, or warmth, would average that part out. With Np, spin–orbit coupling could lower the edge by anything from almost nothing to about 1.2 eV, and no value from this spectrum is corrected for that. If p, d or f levels of Np form a band edge, spin–orbit coupling mixes them, which can brighten a weak or forbidden transition, though not one that parity forbids, and can shrink the spread between polarisations. r²SCAN misplaces the f levels of Np, so the transitions from or to them are unreliable.", "The remaining notes are on the crystal's structure and ground state.", "The ground state's band edges weren't searched for again with spin–orbit coupling, so its gap with that may be too wide."]}, "run_times": {"this_property": ["HSE06 single point with band energies, 2 runs (36 atoms, 18 k-points, bands at 8 k-points, spin-polarised): 27 min to 2.4 h each on 32 vCPUs (Intel Xeon).", "PBEsol+U single point, 2 runs (36 atoms, 6 k-points, spin-polarised): 3.4 to 11 min each on 4 vCPUs (Intel Xeon).", "PBEsol+U search for the lowest filling of the orbitals (36 atoms, 6 k-points, spin-polarised, light settings): 19 min on 4 vCPUs (Intel Xeon).", "r²SCAN single point with independent-particle optics, 2 runs (36 atoms, 80 k-points, spin-polarised): 7.9 min (1 k-point for the optics, 176 empty bands) and 2.3 h (251 empty bands, k·p interpolation between the k-points) on 16 vCPUs (Intel Xeon).", "Together these used 134 vCPU-hours."]}}